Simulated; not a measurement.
{"reaction": "IrCp(CO)(py) → IrCp(py) + CO", "what": "Loss of CO from carbonyl(cyclopentadienyl)(pyridine)iridium as a neutral molecule, in the gas", "ligands": {"Cp": "cyclopentadienyl", "CO": "carbonyl", "py": "pyridine"}, "about": "Each species is calculated as one uncharged molecule in vacuum, in its lowest form found, whatever its form in a real solid, liquid or vapour. Molecules are chosen to fill series, and some have never been made.", "series": ["Loss of CO from MCp(CO)(py) as a neutral molecule, in the gas", "Loss of CO from IrCp(CO)Z (Z neutral) as a neutral molecule, in the gas"], "method": {"program": "The DFT code, in Gaussian basis sets, with all electrons and scalar relativity (X2C).", "structures": "Shapes, conformers and spins were searched with the learned potential OrbMol-v2. The lowest few of each spin were then relaxed in PBE0-D3(BJ), which also gave the harmonic vibrations. That used x2c-TZVPPall on C and H, and the energies' basis on other atoms.", "energies": "Single points on those structures, each with a search for lower electronic states, in x2c-TZVPPall (quadruple zeta from K on) with added diffuse functions, and with no counterpoise correction. Open shells are unrestricted, and so is a singlet where that lowers it. Each species has the spin that is lowest in ωB97M-V, which is the main method. ωB97M(2) is a double hybrid. Its second-order term can fail badly for a partly filled d shell, above all in the first row.", "CCSD(T)": "On restricted Hartree–Fock orbitals, in x2c-TZVPPall, plus MP2's change on going to x2c-QZVPPall with added diffuse functions. Hf to Hg instead have cc-pwCVTZ-PP and cc-pwCVQZ-PP, with core potentials. The valence is correlated, with any shells just under it, and the rest is frozen. It isn't extrapolated to a complete basis.", "thermal_terms": "An ideal gas at 1 bar, of rigid rotors with PBE0-D3(BJ)'s unscaled harmonic vibrations. The entropy of modes under about 100 cm⁻¹ is damped by Grimme's formula. Only one conformer counts, so entropies and free energies of floppy molecules are rough. All the methods share these terms, and the spin–orbit shift.", "charges_and_bond_orders": "Intrinsic charges and spin populations come from the DFT code's own form of intrinsic atomic orbitals, and bond orders are Wiberg–Mayer indices in similar orbitals.", "spin_orbit_coupling": "Its shift is that of self-consistent two-component PBE0, in a triple-zeta basis with spin–orbit core potentials on heavy atoms. A light degenerate radical has its first-order lowering instead, and a free F, Cl or Br atom has its hydride's shift plus that lowering (an atom's from the DFT code's built-in PBE atom)."}, "check_against_measurements": "This reaction counts as unchecked, as the check had too few cases like it. On 25 measured binding enthalpies of neutral ligands (mostly CO on transition metals, and amines and ethers on group 13), ωB97M-V is off by a mean of 13 kJ/mol (12%), and misses the marks that were set beforehand.", "check_of_the_search": "Of 139 random reactions that were searched again, with 2.5 times the effort and other random starts, 0 of 263 species and 2 of 32 saddles came out over 4 kJ/mol lower. The largest fall in a barrier was 41 kJ/mol (13%). The reaction enthalpies moved by a mean of 0.1 kJ/mol (0.04%). That leaves out 1 whose repeat hadn't ended.", "products_less_reactants": {"enthalpy_at_298_K_kJ_per_mol": {"ωB97M-V": 101.4, "PBE0-D3(BJ)": 137.8, "r²SCAN-D4": 165.6, "ωB97M(2)": 104.0, "CCSD(T)": 100.4}, "agreement": "The 5 values agree on its sign. They span 65 kJ/mol, or 64% of ωB97M-V's.", "its_parts_kJ_per_mol": {"ωB97M-V electronic energy": 112.9, "spin–orbit shift": -1.1, "PBE0-D3(BJ) zero-point energy": -10.6, "heating to 298 K": 0.3}, "PBE0-D3(BJ)_entropy_at_298_K_J_per_mol_K": 132, "ωB97M-V_Gibbs_energy_at_1_bar_kJ_per_mol": {"298 K": 62, "500 K": 33, "700 K": 4}, "D3(BJ)_dispersion's_part_of_PBE0's_value_kJ_per_mol": 5.6}, "the_broken_bond_in_PBE0-D3(BJ)": {"ligand": "CO", "distances_Å": {"Ir–C": 1.81}, "bond_order": 1.33, "relaxed_force_constant_N_per_m": 479, "ligand's_intrinsic_charge_e": -0.25, "ligand's_Bader_charge_e": -0.3, "electronic_energy_to_part_the_unrelaxed_fragments_kJ_per_mol": 355, "their_relaxation_afterwards_kJ_per_mol": {"the rest": -200, "the ligand": -7}}, "ceilings_on_the_rate": {"method": "A rough ceiling, as no path was searched: the equilibrium constant, times the rate at which the two products would rejoin if every collision of hard spheres 5 Å across did so, and at most kT/h. A barrier to rejoining, a change of spin or the need to line up makes the real rate lower, perhaps by powers of ten. It's the forward rate alone, in the high-pressure limit, so a small molecule at a reactor's pressure can be far slower, and a surface far faster. The rates aren't checked against measurements, and an error of 10 kJ/mol changes one 8-fold at 300 °C. The methods share their entropies, whose error can be tenfold too, and isn't in the spread.", "200 °C": {"log10_of_the_rate_per_s": {"ωB97M-V": 5.8, "PBE0-D3(BJ)": 1.8, "r²SCAN-D4": -1.3, "ωB97M(2)": 5.5, "CCSD(T)": 5.9}, "spread_across_methods_in_powers_of_ten": 7.2, "in_ωB97M-V": {"set_by": "the products' parting", "ΔH_kJ_per_mol": 100, "log10_of_the_prefactor_of_exp(−ΔH/RT)_per_s": 16.8}}, "300 °C": {"log10_of_the_rate_per_s": {"ωB97M-V": 7.8, "PBE0-D3(BJ)": 4.4, "r²SCAN-D4": 1.9, "ωB97M(2)": 7.5, "CCSD(T)": 7.9}, "spread_across_methods_in_powers_of_ten": 5.9, "in_ωB97M-V": {"set_by": "the products' parting", "ΔH_kJ_per_mol": 100, "log10_of_the_prefactor_of_exp(−ΔH/RT)_per_s": 16.8}}, "400 °C": {"log10_of_the_rate_per_s": {"ωB97M-V": 9.1, "PBE0-D3(BJ)": 6.3, "r²SCAN-D4": 4.2, "ωB97M(2)": 8.9, "CCSD(T)": 9.2}, "spread_across_methods_in_powers_of_ten": 5.1, "in_ωB97M-V": {"set_by": "the products' parting", "ΔH_kJ_per_mol": 99, "log10_of_the_prefactor_of_exp(−ΔH/RT)_per_s": 16.8}}}, "species": [{"species": "IrCp(CO)(py)", "name": "carbonyl(cyclopentadienyl)(pyridine)iridium", "formula": "C11H10IrNO", "spin": "singlet", "spins_tried": ["singlet", "triplet"], "starts_relaxed": {"by the learned potential": 38, "by DFT, until clearly higher": 3}, "in_PBE0-D3(BJ)": {"bonds_to_the_centre": [{"ligand": "Cp", "count": 1, "binds": "by 5 of its 5 possible donor atoms", "distances_Å": {"Ir–C": [2.187, 2.219, 2.278, 2.295, 2.307]}, "sum_of_those_bonds'_orders": 1.22, "ligand's_intrinsic_charge_e": -0.47}, {"ligand": "CO", "count": 1, "distances_Å": {"Ir–C": 1.81}, "bond_order": 1.33, "relaxed_force_constant_N_per_m": 479, "ligand's_intrinsic_charge_e": -0.25}, {"ligand": "py", "count": 1, "distances_Å": {"Ir–N": 2.044}, "bond_order": 0.51, "relaxed_force_constant_N_per_m": 211, "ligand's_intrinsic_charge_e": 0.16}], "angles_degrees": {"C–Ir–Cp": [138], "C–Ir–N": [90], "Cp–Ir–N": [132]}, "centre's_charge_e": {"intrinsic": 0.56, "Bader": 0.53}, "dipole_moment_D": 4.82, "highest_filled_level_eV": -4.66, "orbital_gap_eV": 3.06, "zero_point_energy_kJ_per_mol": 483.2, "entropy_at_298_K_J_per_mol_K": 473, "strongest_harmonic_infrared_bands_[cm⁻¹,km/mol]": [[792, 51], [1050, 48], [1517, 50], [1665, 53], [2028, 1022]], "atoms_Å": "Ir 0.000 0.000 0.000; C 0.544 1.978 1.027; C -0.852 1.862 0.770; C -1.370 0.779 1.561; C -0.296 0.205 2.279; C 0.887 0.909 1.892; H 1.218 2.710 0.613; H -1.438 2.518 0.147; H -2.404 0.479 1.616; H -0.356 -0.616 2.975; H 1.886 0.689 2.239; C -0.865 -0.392 -1.541; O -1.407 -0.650 -2.533; C 1.906 -1.551 -1.724; C 2.920 -2.434 -2.026; C 3.534 -3.150 -1.012; C 3.075 -2.954 0.281; C 2.038 -2.075 0.509; N 1.452 -1.360 -0.471; H 1.431 -0.958 -2.491; H 3.228 -2.542 -3.058; H 4.340 -3.840 -1.221; H 3.502 -3.489 1.119; H 1.634 -1.927 1.499"}}, {"species": "IrCp(py)", "name": "(cyclopentadienyl)(pyridine)iridium", "formula": "C10H10IrN", "spin": "singlet", "spins_tried": ["singlet", "triplet"], "starts_relaxed": {"by the learned potential": 94, "by DFT, until clearly higher": 4}, "in_PBE0-D3(BJ)": {"bonds_to_the_centre": [{"ligand": "Cp", "count": 1, "binds": "by 5 of its 5 possible donor atoms", "distances_Å": {"Ir–C": [2.173, 2.175, 2.188, 2.257, 2.273]}, "sum_of_those_bonds'_orders": 1.42, "ligand's_intrinsic_charge_e": -0.33}, {"ligand": "py", "count": 1, "binds": "not bonded to the centre", "distances_Å": {"Ir–N": 3.023}, "bond_order": 0.07, "ligand's_intrinsic_charge_e": -0.44}], "centre's_charge_e": {"intrinsic": 0.77, "Bader": 0.56}, "dipole_moment_D": 3.46, "highest_filled_level_eV": -5.81, "orbital_gap_eV": 5.21, "zero_point_energy_kJ_per_mol": 459.3, "entropy_at_298_K_J_per_mol_K": 407, "strongest_harmonic_infrared_bands_[cm⁻¹,km/mol]": [[820, 22], [842, 34], [1707, 28], [3140, 30], [3180, 35]], "atoms_Å": "Ir 0.000 0.000 0.000; C 0.734 2.028 -0.718; C 1.801 1.221 -0.228; C 1.906 0.052 -1.044; C 0.846 0.121 -2.001; C 0.139 1.346 -1.807; H 0.417 2.973 -0.308; H 2.443 1.466 0.604; H 2.649 -0.724 -0.964; H 0.636 -0.613 -2.762; H -0.709 1.682 -2.382; C -0.111 -2.100 2.085; C -0.088 -0.623 2.021; C -1.357 -0.042 1.597; C -1.906 -0.739 0.491; C -1.053 -1.842 0.087; N -0.611 -2.744 1.114; H 0.207 -2.630 2.980; H 0.473 -0.088 2.779; H -1.811 0.834 2.039; H -2.814 -0.436 -0.012; H -1.283 -2.334 -0.851"}}, {"species": "CO", "name": "carbon monoxide", "formula": "CO", "smiles": "[C-]#[O+]", "spin": "singlet"}], "run_times": ["search over shapes, conformers and spins, with the learned potential OrbMol-v2, 3 runs (2 to 24 atoms): 11 to 319 s each on 4 vCPUs (AMD EPYC, Intel Xeon).", "PBE0-D3(BJ) relaxations and vibrations, in the DFT code, 2 runs (22 to 24 atoms): 537 to 596 s each on 16 vCPUs (AMD EPYC).", "single points in four functionals, with PBE0's charges and bond orders, in the DFT code, 2 runs (22 to 24 atoms): 159 to 203 s each on 16 vCPUs (AMD EPYC).", "PBE0-D3(BJ) relaxations and vibrations, in the DFT code (2 atoms): 6 s on 4 vCPUs (AMD EPYC).", "single points in four functionals, with PBE0's charges and bond orders, in the DFT code (2 atoms): 9 s on 4 vCPUs (AMD EPYC).", "PBE0 single points without and with spin–orbit coupling, in the DFT code, 2 runs (22 to 24 atoms): 25 to 28 s each on 8 vCPUs (AMD EPYC).", "CCSD(T) in a triple-zeta basis, and MP2 in a quadruple-zeta one, in the DFT code (24 atoms): 72 s on one H200.", "CCSD(T) in a triple-zeta basis, and MP2 in a quadruple-zeta one, in the DFT code (22 atoms): 41 s on one H100.", "PBE0 single points without and with spin–orbit coupling, in the DFT code (2 atoms): 3 s on 4 vCPUs (AMD EPYC).", "CCSD(T) in a triple-zeta basis, and MP2 in a quadruple-zeta one, in the DFT code (2 atoms): 3 s on 4 vCPUs (AMD EPYC).", "PBE0-D3(BJ) single points of the two unrelaxed fragments, in the DFT code (22 atoms): 110 s on 8 vCPUs (AMD EPYC)."]}